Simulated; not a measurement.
{"material": "amorphous Si₀.₇Sr₀.₃O₁.₇ on GaN", "family": "amorphous insulators on GaN and silicon carbide", "design": {"channel": "GaN", "host": "Si", "guest": "Sr", "share": 0.3, "nitrogen": 0}, "what": "band alignment of amorphous Si₀.₇Sr₀.₃O₁.₇ on GaN(0001)", "method": "The line-up is the mean of 10 stacks in r²SCAN, and the insulator's edges are the median of 6 vibrating cells in dielectric-dependent PBE0. All were quenched with the learned potential PET-MAD. The channel's edges are HSE06's, with spin–orbit coupling. The code is our DFT code, but for the channel's lattice and spin–orbit shift and the permittivity, which are VASP's. The interfaces are abrupt, with no interlayer. A stack has a gap if r²SCAN gives it over 0.3 eV at its one k-point. The others are averaged in, and the barriers are unsound if they are the majority. The optical permittivity is from r²SCAN in VASP.", "check_against_measurements": {"summary": "Barriers for holes were compared with 18 photoemission values from three groups, mostly of simple oxides on GaN. A change of insulator within one group's values was 0.63 eV off, against 1.03 eV for predicting no change, but among the metal oxides alone it was hardly better than predicting no change. Barriers for electrons failed the same check (1.6 eV off, no better than no change), and oxynitrides, the interface's own dipole and the other properties are unchecked.", "properties": {"barrier for holes": {"bar": "missed, with an error in a change of 0.63 eV, where 0.5 was allowed and predicting no change gives 1.03", "least_change_taken_as_resolved": "0.65 eV"}}, "failed": {"barrier for electrons": "an error in a change of 1.63 eV, against a bar of 0.50 and 1.60 for predicting no change"}}, "known_limit": "Against 12 measured cases on GaN and SiC, ten of this method's conduction edges were within about 0.8 eV, as often high as low. MgO's was about 3 eV too low, and that of an oxide of Al and Ti 1.5 eV too high. So a change in the barrier for electrons between insulators was no better than predicting none.", "caveats": ["By our own rule, a cell is partly crystallised if its cations' strongest Bragg peak is over half a perfect crystal's. Glassy ones have 0.15 to 0.4 of it, and some lie between.", "The hybrid's gaps of these glasses can miss those of real films by about 2 eV either way. Silica's is 9.9 eV against a measured 8.9 (Afanas'ev and Stesmans, 2000), and MgO's barriers on GaN are 2.3 eV for holes and 0.1 for electrons, against a measured 1.2 and 2.8 (Supardan and colleagues, 2019)."], "against_photoemission": "This very pair wasn't compared. In the check's SiO₂ on GaN, the barrier for holes is within 0.1 eV of the median of 2 series of measurements (whose values span 1.2 eV). This design may miss by another amount.", "percent_of_stacks_with_a_gap": 100.0, "channel_gap_ev": 3.154, "values": {"electron_barrier_ev": 3.135, "hole_barrier_ev": 1.635, "insulator_gap_ev": 7.923, "density_g_cm3": 2.895, "optical_permittivity": 2.362}, "standard_errors_of_sampling": {"electron_barrier_ev": 0.148, "hole_barrier_ev": 0.175, "insulator_gap_ev": 0.123, "density_g_cm3": 0.034, "optical_permittivity": 0.019}, "partly_crystallised_but_counted_with_the_rest": {"stacks": "0 of 10", "cells_of_the_glass": "0 of 6"}, "definitions": "The barrier for holes is the channel's valence edge less the insulator's, and that for electrons is the insulator's conduction edge less the channel's. By our own rule, the glass's valence edge passes over one filled level for every 20 anions, which in oxides usually puts it 0.2 to 0.7 eV under the highest, and with nitrogen can put it further. Its conduction edge passes over up to as many empty levels that are spread over fewer than ten atoms.", "run_times": ["r²SCAN and HSE06 on the channel's crystal in our DFT code (4 atoms): 11 s on 16 vCPUs (Intel Xeon).", "melt, quench and vibrations of the glass with PET-MAD, 6 runs (108 atoms): 1,005 to 2,732 s each on 4 vCPUs (AMD EPYC, Intel Xeon).", "r²SCAN relaxation of the glass in our DFT code, 6 runs (108 atoms): 101 to 425 s each on 16 vCPUs (AMD EPYC, Intel Xeon).", "levels of the glass in our DFT code, once with HSE06 and twice with dielectric-dependent PBE0, 6 runs (108 atoms): 180 to 678 s each on 16 vCPUs (AMD EPYC, Intel Xeon).", "melt and quench of the insulator on the channel with PET-MAD, 10 runs (293 atoms): 996 to 2,122 s each on 16 vCPUs (AMD EPYC, Intel Xeon).", "r²SCAN relaxation of the stack in our DFT code, 10 runs (383 atoms): 360 to 861 s each on 16 vCPUs (AMD EPYC, Intel Xeon)."]}